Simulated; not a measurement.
{"formula": "Os2Si3", "space_group": "Pbcn", "property": "relaxed structure and ground state", "method": {"name": "r²SCAN+rVV10", "program": "dft", "spin_orbit_shift_from": {"band gap": "r²SCAN+rVV10+SOC", "formation energy": "r²SCAN+rVV10+SOC"}, "in_general": "The crystal is relaxed with density functional theory in a plane-wave PAW code, using r²SCAN+rVV10, with spin. That is r²SCAN, a meta-GGA functional, with the nonlocal rVV10 term for dispersion forces. DFT starts from a learned potential's guess (PET-MAD or PET-OMat) where that lies near the starting structure, and from the starting structure too where the guess goes far. A few collinear magnetic orders are tried wherever a moment survives, and the relaxation keeps the starting symmetry unless such an order lowers it. All this is at 0 K, for perfectly ordered crystals, without zero-point energy, spin–orbit coupling or a Hubbard U."}, "structure": {"cell": {"a": 11.164, "b": 8.952, "c": 5.581}, "sites": [["Os", "4c", 0, 0.0377, 0.25], ["Os", "4c", 0, 0.5769, 0.25], ["Os", "8d", 0.245, 0.1871, 0.2374], ["Si", "8d", 0.0741, 0.205, 0.9428], ["Si", "8d", 0.1323, 0.3963, 0.3964], ["Si", "8d", 0.1805, 0.0635, 0.5893]], "relaxed_in": "r²SCAN+rVV10", "starting_structure": "a calculated one from the Materials Project", "before_relaxation": {"space_group": "Pbcn", "cell": {"a": 11.195, "b": 8.966, "c": 5.598}, "sites": [["Os", "4c", 0, 0.0371, 0.25], ["Os", "4c", 0, 0.577, 0.25], ["Os", "8d", 0.2448, 0.1872, 0.2374], ["Si", "8d", 0.0745, 0.2043, 0.9418], ["Si", "8d", 0.1312, 0.3951, 0.397], ["Si", "8d", 0.1809, 0.0633, 0.5894]]}}, "values": {"volume_Å3_per_atom": 13.94, "density_g_per_cm3": 11.07, "formation_energy_eV_per_atom": -0.446, "cohesive_energy_eV_per_atom": 6.77, "band_gap_eV": 0.95, "least_direct_gap_eV": 0.95, "formation_energy_with_spin_orbit_eV_per_atom": -0.417, "band_gap_with_spin_orbit_eV": 0.86, "magnetic_order": "none"}, "notes_on_the_results": {"notes": ["Relaxed Os₂Si₃: space group Pbcn, 40 atoms in the primitive cell, 13.94 Å³ per atom, 11.07 g/cm³", "Neighbours: Os1 has 8 Si at 2.38 to 2.77 Å and 4 Os (2 at 2.87 and 2 at 3.05 Å). Os2 has 6 Si (2 at 2.34, 2 at 2.38 and 2 at 2.48 Å) and 4 Os (2 at 3.01 and 2 at 3.11 Å). Os3 has 8 Si (7 at 2.37 to 2.52 and 1 at 3.07 Å) and 4 Os (3 at 3.01 and 1 at 3.05 Å). Si1 has 5 Os at 2.38 to 2.56 Å and 3 Si (1 at 2.63, 1 at 2.71 and 1 at 2.80 Å). Si2 has 5 Os (4 at 2.34 to 2.48 and 1 at 3.07 Å) and 3 Si (1 at 2.73, 1 at 2.79 and 1 at 3.01 Å). Si3 has 5 Os at 2.37 to 2.77 Å and 4 Si at 2.63 to 2.80 Å.", "Formation energy: −0.446 eV per atom, from hcp Os (space group P6_3/mmc) and Si (space group Fd-3m).", "Cohesive energy: 6.77 eV per atom, from free atoms. The elements' own are Os 8.60, Si 4.82. The calculated values leave out spin–orbit coupling, which lowers the cohesive energy of this crystal by 0.17 eV per atom, to 6.60. That estimate combines the change in its formation energy with those in the elements' own cohesive energies.", "Magnetism: no moments survive from a start with parallel spins.", "Band gap (r²SCAN+rVV10): 0.95 eV, direct, at Γ.", "Band gap in r²SCAN+rVV10, with spin–orbit coupling: 0.86 eV, against 0.95 eV without it. With it the gap is direct, or nearly so.", "In r²SCAN+rVV10 the coupling raises the formation energy by 0.029 eV per atom, to −0.417."]}, "run_times": {"this_calculation": ["The learned potential PET-MAD, first guess at the structure, which DFT may not use (40 atoms): 28 s on 4 vCPUs (AMD EPYC).", "r²SCAN+rVV10 single point, 4 runs (40 atoms): from 7 s (24 k-points) to 19 s (96 k-points) on 16 vCPUs (AMD EPYC), summing to 57 s.", "r²SCAN+rVV10 relaxation, 2 runs (40 atoms): 14 s (16 k-points, 6 steps) and 15 s (32 k-points, 2 steps) on 16 vCPUs (AMD EPYC).", "r²SCAN+rVV10 single point with band energies, 3 runs (40 atoms, 54 k-points): from 11 s (bands at 9 k-points) to 41 s (bands at 69 k-points) on 16 vCPUs (AMD EPYC), summing to 63 s.", "r²SCAN+rVV10+SOC single point with band energies (40 atoms, 24 k-points, bands at 13 k-points): 36 s on 16 vCPUs (AMD EPYC).", "Together these used 51 vCPU-minutes."]}}